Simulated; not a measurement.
{"formula": "La3Rh7Pd2", "space_group": "R-3m", "property": "plasma frequency and Fermi velocity", "method": {"name": "r²SCAN", "program": "The DFT code and BoltzTraP2 26.3.1", "known_error": "In our tests on 28 metals, its plasma frequencies missed the measured ones by 13% in the median and were mostly too high, most of all in the magnets Fe and FeSn, at 1.7 and 2.6 times the measured."}, "notes": ["BoltzTraP2 interpolated the bands from 1794 irreducible k-points. The sums over the Fermi surface are at 300 K, without spin–orbit coupling. The plasma frequency is Drude's, unscreened. All electrons are taken to have one mean free path λ, which isn't calculated. Correlations that make electrons heavier are left out."], "values": {"plasma_frequency_eV": 3.23, "rms_fermi_velocity_1e5_m_per_s": 3.04, "resistivity_times_mean_free_path_1e-16_ohm_m2": 15.8, "lowest_plasma_frequency_eV": 2.61, "highest_plasma_frequency_eV": 3.5, "resistivity_times_mean_free_path_along_best_axis_1e-16_ohm_m2": 14.3, "resistivity_times_mean_free_path_along_worst_axis_1e-16_ohm_m2": 19.8}, "structure": {"cell": {"a": 5.337, "c": 26.634}, "sites": [["La", "3a", 0, 0, 0], ["La", "6c", 0, 0, 0.1386], ["Rh", "3b", 0, 0, 0.5], ["Rh", "18h", 0.1659, 0.8341, 0.2501], ["Pd", "6c", 0, 0, 0.333]], "relaxed_in": "r²SCAN", "starting_structure": "a calculated one from the Alexandria database"}, "ground_state": {"method": "r²SCAN", "program": "dft", "energy_above_hull_meV_per_atom": 13, "magnetic_order": "none"}, "notes_on_the_results": {"notes": ["The plasma frequency is 3.50 eV in the ab plane and 2.61 along c, with a root mean square of 3.23. On their own k-mesh, these sums have 0.79 states per eV and atom at the Fermi level.", "The resistivity times λ is 14.3 × 10⁻¹⁶ Ω m² in the ab plane and 19.8 along c, with a harmonic mean of 15.8."]}, "run_times": {"this_property": ["r²SCAN single point with band energies (12 atoms, 242 k-points, bands at 48 k-points): 26 s on 4 vCPUs (AMD EPYC).", "r²SCAN single point with band energies, 10 runs (12 atoms, 242 k-points): from 12 s (bands at 98 k-points) to 50 s (bands at 663 k-points) on 16 vCPUs (AMD EPYC), summing to 5.7 min.", "BoltzTraP2, band interpolation and Boltzmann transport, 5 runs (12 atoms, 9 bands): from 3 s (98 irreducible k-points) to 24 s (1,794 irreducible k-points) on 4 vCPUs (AMD EPYC), summing to 42 s.", "Together these used 95 vCPU-minutes."]}}